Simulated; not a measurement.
{"material": "Cmcm ZrSi₂(010) on P4/nmm ZrSiSe(001)", "family": "joints between two conductors", "design": {"substrate": "ZrSiSe", "film": "ZrSi2", "fit": 1}, "method": "One abrupt interface between two stoichiometric slabs in vacuum, at 0 K, with the film strained to the substrate. Indices are on the axes of each space group's standard setting. Each crystal was relaxed beforehand in r²SCAN+rVV10 in VASP. The learned potential PET-MAD ranked its faces and endings, and with D3 chose the arrangement, and but for magnetic metals and some other magnets set the film's thinning and inner displacements and each slab's far face, which DFT holds as they are. r²SCAN+rVV10 in our DFT code (PAW, 480 eV, dipole correction) relaxed up to 6 Å on each side of the interface, and the same atoms of each slab alone, for up to three pairs of endings. The values are those of the pair with the highest work of separation less the cost of its two cuts, which is the potential's less what the bare slabs gain in DFT.", "check_against_measurements": {"summary": "The works were compared with published values for 30 pairs. The 6 pairs of solid elements, whose values rest on estimated surface energies, were 0.27 J/m² off (root mean square), but the 24 of a metal on a carbide, nitride or boride, mostly measured as liquid drops and then raised by 28% (the median by which the solid metals' calculated surface energies exceed their liquids' measured surface tensions), were 1.3 J/m² too high on average, and their differences hardly beat predicting none (1.15 against 1.26 J/m²). The work functions of 41 faces, nearly all of elements, were 0.31 eV off, and 0.11 eV too low on average. Works between other compounds, and the distance, are unchecked. About a fifth of the library was added after this comparison: most of its magnets, ordered alloys and semimetals, every crystal of over 24 atoms, and those with Pr, Nd or a noble gas.", "properties": {"work of separation": {"bar": "missed, with an error in a change of 1.18 J/m², against a bar of 0.45 and 1.44 for predicting no change", "least_change_taken_as_resolved": "1.45 J/m²"}, "contact potential": {"bar": "missed, with an error in a change of 0.41 eV, against a bar of 0.30 and 0.82 for predicting no change", "least_change_taken_as_resolved": "0.45 eV"}}}, "warnings": ["Nothing tests how far the two crystals would react in time, or whether this interface could be grown. Other faces, endings or oxygen contents can give very different values."], "caution": "Some of these results are doubtful; see the notes after them.", "substrate": {"formula": "ZrSiSe", "space_group": "P4/nmm", "lattice_lengths_A": [3.61, 3.61, 8.538], "face": "(001)", "cells_in_the_ending": 1, "outer_planes_before_relaxing": "Se, Zr at 1.0 Å", "on_the_relaxed_bare_face": "each element's outermost atom lies at a depth of 0.0 Å for Se, 1.1 Å for Zr and 3.3 Å for Si", "bare_work_function_eV": 4.89}, "film": {"formula": "ZrSi2", "space_group": "Cmcm", "lattice_lengths_A": [3.682, 14.811, 3.664], "face": "(010)", "cells_in_the_ending": 1, "outer_planes_before_relaxing": "Zr, Si at 0.8 Å, Si at 2.3 Å", "on_the_relaxed_bare_face": "each element's outermost atom lies at a depth of 0.0 Å for Zr and 0.5 Å for Si", "note": "The lattice lengths are the unstrained crystal's, and the bare levels the strained film's.", "bare_work_function_eV": 3.43}, "fit": "1 cell of ZrSi₂(010) on 1 of ZrSiSe(001), with [100] along [100], in 13.0 Å² and 24 atoms; the film is strained by −1.5% and −2.0% in the plane and +1.6% along its normal", "values": {"work_of_separation_J_per_m2": 2.35, "shortest_distance_across_A": 2.79, "contact_potential_eV": -1.46}, "standard_errors": {}, "definitions": {"work_of_separation_J_per_m2": "The energy to part the interface into two relaxed slabs, with the film still strained.", "shortest_distance_across_A": "The shortest distance between an atom of the substrate and one of the film.", "contact_potential_eV": "The film's work function less the substrate's, on the bare faces that join."}, "search": ["the learned potential PET-MAD, with D3's dispersion, relaxed 30 placings of 3 pairs of endings, and has a work of separation of 2.40 J/m² for this one", "ZrSiSe ends, before relaxing and in one cell of its face, in Se, Zr at 1.0 Å", "ZrSi₂ ends, before relaxing and in one cell of its face, in Zr, Si at 0.8 Å, Si at 2.3 Å"], "other_endings": ["in the same DFT with ZrSi₂ ending in Si, Zr at 0.8 Å, Si₂ at 2.9 Å, which ranks 1.20 J/m² behind: contact potential −0.54 eV and work of separation 1.05 J/m², with a bare work function of 4.35 eV for ZrSi₂ and Zr–Se nearest across (its joined cell's furthest atom, of Si, moved 0.06 Å)", "in the same DFT with ZrSi₂ ending in Si₂, Zr at 2.1 Å, Si at 2.9 Å, which ranks 1.30 J/m² behind: contact potential +0.53 eV and work of separation 1.07 J/m², with a bare work function of 5.42 eV for ZrSi₂ and Si–Se nearest across (its joined cell's furthest atom, of Si, moved 0.37 Å)"], "bonding": "shortest distance across 2.79 Å (Zr–Se, the film's atom first); contacts within 1.17 times their covalent radii and 0.7 Å of both atoms' shortest: Zr–Se 15.4 per nm² at 2.79 Å", "structure": {"cell_A": [[3.61, 0.0, 0.0], [0.0, 3.61, 0.0], [0.0, 0.0, 43.2]], "symbols": "Se Zr Si Si Zr Se Se Zr Si Si Zr Se Si Si Zr Si Si Zr Si Si Zr Si Si Zr", "substrate_atoms": 12, "positions_from_the_learned_potential_A": [[1.8, 0.0, 6.61], [3.61, 1.81, 7.74], [3.61, 0.0, 9.89], [1.8, 1.8, 9.89], [1.8, 0.0, 12.04], [0.0, 1.8, 13.07], [1.8, 0.0, 15.24], [0.0, 1.8, 16.27], [3.61, 3.61, 18.41], [1.8, 1.8, 18.41], [1.8, 3.61, 20.53], [3.61, 1.8, 21.63], [1.81, 0.0, 36.59], [0.0, 1.8, 36.59], [1.81, 1.8, 34.39], [0.0, 3.61, 33.62], [0.01, 1.8, 32.06], [1.81, 3.61, 31.23], [0.01, 3.61, 29.07], [1.81, 1.8, 29.07], [0.01, 1.8, 26.92], [1.81, 3.61, 26.07], [1.81, 1.8, 24.55], [0.0, 3.61, 23.75]], "relaxed_positions_A": [[1.8, 0.0, 6.61], [3.61, 1.81, 7.74], [3.61, 0.0, 9.89], [1.8, 1.8, 9.89], [1.8, 0.0, 12.04], [0.0, 1.8, 13.07], [1.8, 0.0, 15.24], [0.0, 1.8, 16.27], [3.61, 3.61, 18.43], [1.8, 1.8, 18.42], [1.81, 3.61, 20.55], [3.61, 1.8, 21.65], [1.81, 0.0, 36.62], [0.0, 1.8, 36.62], [1.81, 1.81, 34.43], [0.0, 3.61, 33.65], [0.0, 1.8, 32.1], [1.81, 3.61, 31.26], [0.0, 3.61, 29.11], [1.81, 1.8, 29.11], [0.0, 1.8, 26.95], [1.81, 3.61, 26.07], [1.81, 1.8, 24.52], [0.0, 3.61, 23.77]], "largest_force_eV_per_A": 0.035}, "notes_on_the_results": {"warnings": ["ZrSiSe has few states at its Fermi level, which its faces, strain or doping can therefore move, and it's calculated without spin–orbit coupling."]}, "run_times": ["structure search with the learned potential PET-MAD and D3 (24 atoms): 91 s on 16 vCPUs (Intel Xeon).", "r²SCAN+rVV10 relaxation of a slab in our DFT code, 7 runs (12 to 24 atoms): 22 to 123 s each on 16 vCPUs (AMD EPYC, Intel Xeon).", "r²SCAN+rVV10 single point of a slab in our DFT code, 7 runs (12 to 24 atoms): 28 to 120 s each on 16 vCPUs (Intel Xeon)."]}